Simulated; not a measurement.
{"formula": "Mg2ZrAg3", "space_group": "P4/mmm", "property": "magnetic moments under pressure", "method": {"name": "r²SCAN, from cells of slightly less and more volume with the shape and atoms relaxed, at 0 K", "program": "dft", "known_error": "In our tests of r²SCAN on three strongly magnetic metals, the net moment's fall with pressure was within 12% of the measured one in two of them, but three times too small in YFe₂, and in 29 crystals whose d ln m/d ln V was 1 or more, another meta-GGA found no magnetic order in half, and typically differed by a factor of two in the rest."}, "notes": ["The remaining notes are on the crystal's structure and ground state.", "r²SCAN can give a metal moments that are too large, or that the real one lacks, and can choose the wrong order."], "values": {"log_moment_slope_with_log_volume": 0.26, "hydrostatic_bulk_modulus_GPa": 81.1}, "structure": {"cell": {"a": 3.229, "c": 10.765}, "sites": [["Mg", "2g", 0, 0, 0.3391], ["Zr", "1a", 0, 0, 0], ["Ag", "1d", 0.5, 0.5, 0.5], ["Ag", "2h", 0.5, 0.5, 0.1824]], "relaxed_in": "r²SCAN", "starting_structure": "a calculated one from the Alexandria database"}, "ground_state": {"method": "r²SCAN", "program": "dft", "energy_above_hull_meV_per_atom": 39, "magnetic_order": "antiferromagnetic"}, "notes_on_the_results": {"notes": ["With 2% less and more volume (steps of 0.02 in ln V), and the shape and atoms relaxed, in the same magnetic order, the pressure changes by +1.70 and −1.54 GPa, which is a bulk modulus of 81.1 GPa. Each 1% of volume changes a by 0.32% and c by 0.36%.", "The integral of the spin density's size, which is 0.15 μB per atom, changes by −0.56% when squeezed and by +0.49% when stretched, so d ln m/d ln V is 0.26."]}, "run_times": {"this_property": ["r²SCAN relaxation in a fixed cell, 7 runs (12 atoms, 484 k-points, spin-polarised): from 17 s (1 step) to 73 s (4 steps) on 16 vCPUs, summing to 4.8 min."]}}